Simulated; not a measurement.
{"formula": "RbMnScF6", "space_group": "P312", "property": "band gap", "method": {"name": "HSE06, without phonons or spin–orbit coupling", "program": "dft"}, "notes": ["Excitations within a partly filled d shell can absorb light far below this gap.", "Coordinates of k are in the reciprocal axes of the conventional cell.", "The remaining notes are on the crystal's structure and ground state.", "r²SCAN+U can choose the wrong magnetic order, or give one to a crystal that really has none."], "caution": "The crystal's structure or ground state is in some doubt; see the notes after the results.", "structure": {"cell": {"a": 5.619, "c": 5.906}, "sites": [["Rb", "1a", 0, 0, 0], ["Mn", "1d", "1/3", "2/3", 0.5], ["Sc", "1f", "2/3", "1/3", 0.5], ["F", "6l", 0.3916, 0.0134, 0.6897]], "relaxed_in": "r²SCAN+U (U = 1.7 eV on Mn)", "starting_structure": "a calculated one from the Alexandria database"}, "values": {"band_gap_eV": 5.62, "gap_type": "direct", "valence_top_at": "Γ", "conduction_bottom_at": "Γ", "least_direct_gap_eV": 5.62, "sizes_of_the_largest_moments_within_atomic_spheres_μB": {"Mn": 4.29}}, "ground_state": {"method": "r²SCAN+U", "program": "dft", "energy_above_hull_meV_per_atom": 40, "band_gap_eV": 4.49, "magnetic_order": "ferromagnetic", "kind_of_order_is_decided_in_this_method": false}, "notes_on_the_results": {"notes": ["Both edges belong to the majority spin.", "The valence bands are as high at a point near k = (0, 0, 0.19), to within 0.01 eV.", "The remaining notes are on the crystal's structure and ground state.", "The magnetic order is undecided, since the lowest states are too close to rank with confidence.", "The gap depends on the order: in r²SCAN+U and on the same k-points, another state, with opposed spins and no net moment, has a gap that is 0.15 eV wider."], "on_the_method": {"known_error": "We have no test on such salts of divalent manganese, and in our tests on ten ionic halides without moments, to which it gave 4 to 6 eV, HSE06 was 1.1 to 2.6 eV narrower than the measured band gap."}}, "run_times": {"this_property": ["HSE06 single point with band energies (9 atoms, 4×4×4 k-mesh, bands at 1 k-point, spin-polarised): 40 s on 16 vCPUs (Intel Xeon)."]}}